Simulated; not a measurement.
{"formula": "SrLa2Mn3O9", "space_group": "P-3m1", "property": "relaxed structure and formation energy", "method": {"name": "r²SCAN+U (U = 1.7 eV on Mn)", "program": "dft", "known_error": "On oxides and halides with a U in our tests, it missed measured formation enthalpies by 0.03 eV per atom and volumes by 1% on average. Its competing phases and elements may have used any of our builds. Put on one zero, their energies agreed within 0.13 meV per atom in nine of ten, but about one magnetic run in fifty ended in another state."}, "notes": ["A learned potential took the relaxation's first steps, and DFT finished it. No distortion of lower symmetry was looked for, except any that an order of spins or orbitals brings, so the crystal may be unstable against one.", "The hull is built from a list of measured and predicted phases of these elements, in the same method. Most of those were relaxed by a learned potential and then loosely by DFT, which in a few left the potential's cell as it was.", "The energies of the metals with a U, and of O₂, F₂ and Cl₂, each have a shift that is fitted to measured formation enthalpies.", "The states at the Fermi level are averaged over about 0.1 eV.", "A label such as Mn1 counts that element's sites, in the structure's order.", "The formation energy is relative to fcc Sr (ferromagnetic in r²SCAN, unlike the real metal; the moments lower that metal by about 8 meV per Sr atom), double hcp La, Mn's fitted energy and O₂'s fitted energy.", "The relaxed crystal is itself among the listed phases, one from the Materials Project.", "r²SCAN+U can choose the wrong magnetic order, or give one to a crystal that really has none."], "caution": "Some of these results are doubtful; see the notes after them.", "structure": {"cell": {"a": 5.482, "c": 6.71}, "sites": [["Sr", "1a", 0, 0, 0], ["La", "2d", "1/3", "2/3", 0.3312], ["Mn", "1b", 0, 0, 0.5], ["Mn", "2d", "1/3", "2/3", 0.835], ["O", "3e", 0.5, 0, 0], ["O", "6i", 0.1689, 0.8311, 0.66]], "relaxed_in": "r²SCAN+U (U = 1.7 eV on Mn)", "before_relaxation": {"source": "a calculated one from the Alexandria database", "space_group": "P-3m1", "cell": {"a": 5.545, "c": 6.781}, "sites": [["Sr", "1a", 0, 0, 0], ["La", "2d", "1/3", "2/3", 0.3336], ["Mn", "1b", 0, 0, 0.5], ["Mn", "2d", "1/3", "2/3", 0.8353], ["O", "3e", 0.5, 0, 0], ["O", "6i", 0.1698, 0.8302, 0.6588]]}}, "values": {"formation_energy_eV_per_atom": -2.871, "energy_above_hull_meV_per_atom": 13, "band_gap_eV": 0.0, "states_at_fermi_level_per_eV_per_atom": 0.07, "unenhanced_sommerfeld_coefficient_mJ_per_K2_per_mol_of_atoms": 0.16, "density_g_per_cm3": 6.41, "volume_Å3_per_atom": 11.64, "magnetic_order": "ferromagnetic", "kind_of_order_is_decided_in_this_method": true, "net_moment_μB_per_formula_unit": 11.0, "dimensions_of_bonding": 3, "is_polar": false, "nearest_neighbours_Å": {"Mn–O": 1.93, "La–O": 2.7, "Sr–O": 2.74}, "neighbours": {"Sr": "12 O (6 at 2.74 and 6 at 2.79 Å) [SrO₁₂ cuboctahedron]", "La": "12 O (3 at 2.70, 3 at 2.73 and 6 at 2.74 Å) [LaO₁₂ cuboctahedron]", "Mn1": "6 O at 1.93 Å [MnO₆ octahedron]", "Mn2": "6 O (3 at 1.93 and 3 at 1.95 Å) [MnO₆ octahedron]", "O1": "2 Mn at 1.93 Å (180° apart), 2 La at 2.73 Å and 2 Sr at 2.74 Å", "O2": "2 Mn at 1.93 and 1.95 Å (177° apart), 3 La (1 at 2.70 and 2 at 2.74 Å) and 1 Sr at 2.79 Å"}, "shortest_distances_of_other_pairs_Å": {"La–Mn": 3.33, "Sr–Mn": 3.35, "Mn–Mn": 3.86, "Sr–La": 3.87, "La–La": 3.89}, "lowest_mixture_of_other_formulas": [{"formula": "Sr3La5Mn8O24", "space_group": "C2", "share_of_atoms": 0.667, "formation_energy_eV_per_atom": -2.863, "structure_is_from": "the Materials Project"}, {"formula": "SrLa3Mn4O12", "space_group": "R-3c", "share_of_atoms": 0.333, "formation_energy_eV_per_atom": -2.919, "structure_is_from": "the Materials Project"}], "energy_above_that_mixture_meV_per_atom": 11}, "notes_on_the_results": {"notes": ["Through its 12 O, Sr shares faces with 6 La and 8 Mn, and corners with 6 Sr and 6 La. Through its 12 O, La shares faces with 3 Sr, 3 La and 8 Mn, and corners with 3 Sr and 9 La. Through its 6 O, Mn1 shares faces with 2 Sr and 6 La, and corners with 6 Mn (Mn–O–Mn 177°). Through its 6 O, Mn2 shares faces with 3 Sr and 5 La, and corners with 6 Mn (Mn–O–Mn 177 to 180°).", "The crystal lies 13 meV per atom above another structure of this formula, one from Alexandria in space group P-3c1. That structure has a formation energy of −2.884 eV per atom and 11.7 Å³ per atom, and is listed with 30 atoms in its primitive cell. On its own mesh of k-points, that structure's gap is zero in r²SCAN+U (a full calculation may find another magnetic order, and a gap that differs by about 1 eV).", "The Mn ions lie on a symmetry axis and, by a rough count from the net moment, may have their d level partly filled, and no run started from a Jahn–Teller distortion that alternates from ion to ion. So r²SCAN+U could have missed a gap that needs such a distortion, or an order of the orbitals or charges.", "Occupations of the d shells' natural orbitals, out of 1 for each spin, with U = 1.7 eV on Mn: Mn1, majority 1.00, 0.99 × 2, 0.65 × 2 and minority 0.23 × 2, 0.10 × 3; Mn2, majority 1.00 × 2, 0.99, 0.68 × 2 and minority 0.21 × 2, 0.09 × 3.", "The electrons with a U may settle in several states, and this is the lowest that a search found in this cell.", "Its electrons could fill whole bands, but these overlap the next by at least 1.19 eV.", "The crystal comes out as a metal with its U, which suits insulators: a U favours moments, and an order of charges or orbitals that would open a gap can be missed."]}, "run_times": {"relaxation_and_ground_state": ["The learned potential PET-OMat, first guess at the structure, which DFT may not use (15 atoms): 9 s on 4 vCPUs (Intel Xeon).", "r²SCAN+U single point, 15 runs (15 atoms, spin-polarised): from 9 s (36 k-points, light settings) to 49 s (72 k-points) on 4 vCPUs (AMD EPYC), summing to 5.4 min.", "r²SCAN+U single point, 13 runs (spin-polarised): from 10 s (30 atoms, 72 k-points, light settings) to 43 s (60 atoms, 96 k-points, light settings) on 16 vCPUs (AMD EPYC), summing to 3.7 min.", "r²SCAN+U search for the lowest filling of the orbitals, 2 runs (15 atoms, 18 k-points, spin-polarised, light settings): 8 s to 1.7 min each on 4 vCPUs (AMD EPYC).", "r²SCAN+U relaxation, 4 runs (spin-polarised): from 18 s (15 atoms, 288 k-points, 6 steps) to 36 s (15 atoms, 288 k-points, 9 steps) on 16 vCPUs (AMD EPYC), summing to 99 s.", "r²SCAN+U single point with band energies, 2 runs (15 atoms, 486 k-points, spin-polarised): 18 s (bands at 17 k-points) and 20 s (bands at 131 k-points) on 16 vCPUs (AMD EPYC).", "Together these used 2.1 vCPU-hours."]}}